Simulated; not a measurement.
{"formula": "ZrCl3", "space_group": "P6_3/mcm", "property": "relaxed structure and ground state", "method": {"name": "r²SCAN+rVV10", "program": "dft", "in_general": "The crystal is relaxed with density functional theory in a plane-wave PAW code, using r²SCAN+rVV10, with spin. That is r²SCAN, a meta-GGA functional, with the nonlocal rVV10 term for dispersion forces. DFT starts from a learned potential's guess (PET-MAD or PET-OMat) where that lies near the starting structure, and from the starting structure too where the guess goes far. A few collinear magnetic orders are tried wherever a moment survives, and the relaxation keeps the starting symmetry unless such an order lowers it. All this is at 0 K, for perfectly ordered crystals, without zero-point energy, spin–orbit coupling or a Hubbard U.", "caveats": ["This is the usual hexagonal ZrCl₃. We have no sound measured structure of a monoclinic one."]}, "values": {"volume_Å3_per_atom": 26.2, "density_g_per_cm3": 3.13, "formation_energy_eV_per_atom": -2.11, "cohesive_energy_eV_per_atom": 4.59, "band_gap_eV": 0.18, "least_direct_gap_eV": 0.3, "magnetic_order": "antiferromagnetic", "net_spin_moment_μB_per_formula_unit": 0.0, "largest_atomic_spin_moment_μB": 0.09}, "structure": {"cell": {"a": 6.343, "c": 6.016}, "sites": [["Zr", "2b", 0, 0, 0], ["Cl", "6g", 0.3237, 0, 0.25]], "relaxed_in": "r²SCAN+rVV10", "starting_structure": "a calculated one from the Materials Project", "before_relaxation": {"space_group": "P6_3/mcm", "cell": {"a": 6.536, "c": 6.049}, "sites": [["Zr", "2b", 0, 0, 0], ["Cl", "6g", 0.3141, 0, 0.25]]}}, "notes_on_the_results": {"notes": ["Relaxed ZrCl₃: space group P6_3/mcm, 8 atoms in the primitive cell, 26.20 Å³ per atom, 3.13 g/cm³", "Neighbours: Zr has 6 Cl at 2.55 Å and 2 Zr at 3.01 Å [ZrCl₆ octahedron]. Cl has 2 Zr at 2.55 Å (72° apart).", "The strongest bonds, judged by their lengths, form chains, and the shortest contact between those is Cl–Cl at 3.72 Å.", "Formation energy: −2.110 eV per atom, from ω-Zr (space group P6/mmm, lower in r²SCAN+rVV10 than its usual form) and Cl₂ molecules.", "Cohesive energy: 4.59 eV per atom, from free atoms. The elements' own are Zr 5.98, Cl 1.31. The calculated values leave out spin–orbit coupling, which lowers the cohesive energy of this crystal by 0.05 eV per atom, to 4.54. That estimate has only the changes in the elements' own cohesive energies.", "Magnetism: antiferromagnetic, with no net moment. Spins are opposed in all of the Zr–Zr pairs at 3.01 Å. The spins form alternating (001) layers, 3.0 Å apart. The moments within atomic spheres, whose radii are about 0.4 of each atom's shortest bond and so grow with it, are Zr ±0.09 μB. Pairing the atoms along its chains wasn't tried, and may give a lower state.", "This is the lowest state found from seven collinear starts. On the structure relaxed from parallel spins, rougher runs with fewer k-points give the states these energies in meV per Zr: this order, −1.9; no moments, 0. With each relaxed and with the full k-points, this state lies 1.9 meV per Zr below the state without moments.", "Band gap (r²SCAN+rVV10): 0.18 eV, indirect, from L to M. The least direct gap is 0.30 eV, at a point near k = (0.22, 0.15, 0.5). Here k is in the reciprocal axes of the conventional cell."]}, "run_times": {"this_calculation": ["r²SCAN+rVV10 single point, 8 runs: from 17 s (8 atoms, 1,250 k-points, light settings) to 2.5 min (16 atoms, 600 k-points, spin-polarised, light settings) on 4 vCPUs (Intel Xeon), summing to 7.1 min.", "r²SCAN+rVV10 single point, 3 runs (16 atoms, spin-polarised, light settings): from 91 s (900 k-points) to 1.8 min (864 k-points) on 16 vCPUs (Intel Xeon), summing to 4.9 min.", "r²SCAN+rVV10 relaxation (8 atoms, 1,728 k-points, 7 steps): 2.7 min on 4 vCPUs (Intel Xeon).", "r²SCAN+rVV10 relaxation, 2 runs (8 atoms): 41 s (3,072 k-points, 2 steps) and 73 s (1,728 k-points, spin-polarised, 5 steps) on 16 vCPUs (Intel Xeon).", "r²SCAN+rVV10 single point with band energies (8 atoms, 1,728 k-points, bands at 532 k-points, spin-polarised): 49 s on 16 vCPUs (Intel Xeon).", "r²SCAN+rVV10 single point with band energies (8 atoms, 1,728 k-points, bands at 51 k-points, spin-polarised): 6.2 min on 4 vCPUs (Intel Xeon).", "Together these used 3.1 vCPU-hours."]}}